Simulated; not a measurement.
{"material": "P6₃/mmc Pt₂B(0001) on Cmcm LaRh(010)", "family": "joints between two conductors", "design": {"substrate": "LaRh", "film": "Pt2B", "fit": 1}, "method": "One abrupt interface between two stoichiometric slabs in vacuum, at 0 K, with the film strained to the substrate. Indices are on the axes of each space group's standard setting. Each crystal was relaxed beforehand in r²SCAN+rVV10 in VASP. The learned potential PET-MAD ranked its faces and endings, and with D3 chose the arrangement, and but for magnetic metals and some other magnets set the film's thinning and inner displacements and each slab's far face, which DFT holds as they are. r²SCAN+rVV10 in our DFT code (PAW, 480 eV, dipole correction) relaxed up to 6 Å on each side of the interface, and the same atoms of each slab alone, for up to three pairs of endings. The values are those of the pair with the highest work of separation less the cost of its two cuts, which is the potential's less what the bare slabs gain in DFT.", "check_against_measurements": {"summary": "The works were compared with published values for 30 pairs. The 6 pairs of solid elements, whose values rest on estimated surface energies, were 0.27 J/m² off (root mean square), but the 24 of a metal on a carbide, nitride or boride, mostly measured as liquid drops and then raised by 28% (the median by which the solid metals' calculated surface energies exceed their liquids' measured surface tensions), were 1.3 J/m² too high on average, and their differences hardly beat predicting none (1.15 against 1.26 J/m²). The work functions of 41 faces, nearly all of elements, were 0.31 eV off, and 0.11 eV too low on average. Works between other compounds, and the distance, are unchecked. About a fifth of the library was added after this comparison: most of its magnets, ordered alloys and semimetals, every crystal of over 24 atoms, and those with Pr, Nd or a noble gas.", "properties": {"work of separation": {"bar": "missed, with an error in a change of 1.18 J/m², against a bar of 0.45 and 1.44 for predicting no change", "least_change_taken_as_resolved": "1.45 J/m²"}, "contact potential": {"bar": "missed, with an error in a change of 0.41 eV, against a bar of 0.30 and 0.82 for predicting no change", "least_change_taken_as_resolved": "0.45 eV"}}}, "warnings": ["Nothing tests whether the two crystals would react, or whether this interface could be grown. Other faces, endings or oxygen contents can give very different values."], "caution": "Some of these results are doubtful; see the notes after them.", "substrate": {"formula": "LaRh", "space_group": "Cmcm", "lattice_lengths_A": [3.966, 11.513, 4.098], "face": "(010)", "cells_in_the_ending": 1, "outer_planes_before_relaxing": "La, Rh at 0.6 Å, Rh at 2.6 Å", "bare_work_function_eV": 2.84}, "film": {"formula": "Pt2B", "space_group": "P6_3/mmc", "lattice_lengths_A": [2.923, 2.923, 10.326], "face": "(0001)", "cells_in_the_ending": 1, "outer_planes_before_relaxing": "Pt, B at 1.4 Å, Pt at 2.8 Å", "note": "The lattice lengths are the unstrained crystal's, and the bare levels the strained film's.", "bare_work_function_eV": 5.42}, "fit": "15 cells of Pt₂B(0001) on 7 of LaRh(010), with [1-210] along [10-2], in 113.8 Å² and 191 atoms; the film is strained by +3.8% and −1.3% in the plane and −1.0% along its normal", "values": {"work_of_separation_J_per_m2": 3.05, "shortest_distance_across_A": 2.79, "contact_potential_eV": 2.58}, "standard_errors": {}, "definitions": {"work_of_separation_J_per_m2": "The energy to part the interface into two relaxed slabs, with the film still strained.", "shortest_distance_across_A": "The shortest distance between an atom of the substrate and one of the film.", "contact_potential_eV": "The film's work function less the substrate's, on the bare faces that join."}, "search": ["the learned potential PET-MAD, with D3's dispersion, relaxed 32 placings, and has a work of separation of 2.97 J/m² for this one", "LaRh ends, before relaxing and in one cell of its face, in La, Rh at 0.6 Å, Rh at 2.6 Å", "Pt₂B ends, before relaxing and in one cell of its face, in Pt, B at 1.4 Å, Pt at 2.8 Å"], "other_endings": [], "bonding": "shortest distance across 2.79 Å (Pt–La, the film's atom first); contacts within 1.17 times their covalent radii and 0.7 Å of both atoms' shortest: Pt–La 16.7 per nm² at 2.79–3.43 Å, Pt–Rh 10.5 per nm² at 2.80–3.08 Å", "structure": {"cell_A": [[3.966, 8.196, 0.0], [-11.898, 4.098, 0.0], [0.0, 0.0, 38.4]], "symbols": "La Rh Rh La La Rh Rh La La Rh Rh La La Rh Rh La La Rh Rh La La Rh Rh La La Rh Rh La La Rh Rh La La Rh Rh La La Rh Rh La La Rh Rh La La Rh Rh La La Rh Rh La La Rh Rh La Pt B Pt Pt B Pt Pt B Pt Pt B Pt Pt B Pt Pt B Pt Pt B Pt Pt B Pt Pt B Pt Pt B Pt Pt B Pt Pt B Pt Pt B Pt Pt B Pt Pt B Pt Pt B Pt Pt B Pt Pt B Pt Pt B Pt Pt B Pt Pt B Pt Pt B Pt Pt B Pt Pt B Pt Pt B Pt Pt B Pt Pt B Pt Pt B Pt Pt B Pt Pt B Pt Pt B Pt Pt B Pt Pt B Pt Pt B Pt Pt B Pt Pt B Pt Pt B Pt Pt B Pt Pt B Pt Pt B Pt Pt B Pt Pt B Pt Pt B Pt Pt B Pt Pt B Pt", "substrate_atoms": 56, "positions_from_the_learned_potential_A": [[-5.95, 5.13, 7.22], [-3.98, 7.17, 7.79], [-7.93, 5.12, 9.8], [-5.95, 7.17, 10.32], [-7.96, 5.11, 12.76], [-5.96, 7.15, 13.28], [-5.91, 5.1, 15.31], [-3.97, 7.22, 15.76], [-5.95, 9.22, 7.22], [-7.94, 3.07, 7.79], [-7.93, 9.22, 9.8], [-5.95, 11.27, 10.32], [-7.96, 9.22, 12.78], [-5.97, 11.37, 13.34], [-5.94, 9.24, 15.24], [-7.93, 3.07, 15.7], [-1.99, 5.13, 7.22], [-0.01, 7.17, 7.79], [-3.97, 5.12, 9.8], [-1.99, 7.17, 10.32], [-3.96, 5.13, 12.79], [-1.94, 7.23, 13.33], [-2.03, 5.17, 15.32], [0.06, 7.16, 15.76], [-1.99, 9.22, 7.22], [-3.98, 3.07, 7.79], [-3.97, 9.22, 9.8], [-5.95, 3.08, 10.32], [-3.95, 9.22, 12.77], [-5.94, 2.97, 13.34], [-1.93, 9.16, 15.63], [-3.95, 3.16, 15.76], [-9.92, 5.13, 7.22], [-7.94, 7.17, 7.79], [-0.0, 1.02, 9.8], [-9.92, 7.17, 10.32], [-0.01, 1.02, 12.82], [-9.91, 7.14, 13.42], [-9.98, 5.12, 15.76], [-7.97, 7.12, 15.74], [1.98, 5.13, 7.22], [-7.94, 11.27, 7.79], [-0.0, 5.12, 9.8], [1.98, 7.17, 10.32], [0.02, 5.12, 12.77], [1.98, 7.14, 13.42], [1.95, 5.06, 15.71], [-7.99, 11.2, 15.77], [-1.99, 1.03, 7.22], [-0.01, 3.07, 7.79], [-0.0, 9.22, 9.8], [-1.99, 3.08, 10.32], [0.03, 9.22, 12.81], [-1.98, 3.0, 13.35], [-1.99, 1.03, 15.78], [-0.03, 3.1, 15.73], [-5.43, 4.51, 31.18], [-3.89, 3.76, 29.87], [-5.42, 4.51, 28.43], [-3.87, 3.75, 26.09], [-5.4, 4.5, 24.72], [-3.87, 3.75, 23.35], [-5.45, 4.43, 20.9], [-3.93, 3.74, 19.42], [-5.49, 4.58, 18.09], [-8.34, 4.23, 31.18], [-6.8, 3.49, 29.87], [-8.33, 4.24, 28.43], [-6.78, 3.48, 26.09], [-8.31, 4.22, 24.72], [-6.78, 3.48, 23.35], [-8.36, 4.25, 21.02], [-6.83, 3.49, 19.56], [-8.33, 4.36, 18.28], [-0.94, 2.32, 31.18], [0.61, 1.57, 29.87], [-0.93, 2.32, 28.43], [0.62, 1.56, 26.09], [-0.91, 2.31, 24.72], [0.62, 1.56, 23.35], [-0.96, 2.33, 21.03], [0.55, 1.65, 19.68], [-1.08, 2.25, 18.29], [-3.85, 2.05, 31.18], [-2.3, 1.3, 29.87], [-3.83, 2.05, 28.43], [-2.28, 1.29, 26.09], [-3.82, 2.04, 24.72], [-2.28, 1.29, 23.35], [-3.87, 2.04, 21.05], [-2.35, 1.25, 19.76], [-3.88, 1.85, 18.32], [-2.79, 9.97, 31.18], [-1.25, 9.22, 29.87], [-2.78, 9.97, 28.43], [-1.23, 9.21, 26.09], [-2.76, 9.96, 24.72], [-1.23, 9.21, 23.35], [-2.83, 9.98, 20.97], [-1.3, 9.2, 19.72], [-2.79, 9.98, 18.19], [-5.7, 9.7, 31.18], [-4.15, 8.95, 29.87], [-5.68, 9.7, 28.43], [-4.13, 8.94, 26.09], [-5.67, 9.69, 24.72], [-4.13, 8.94, 23.35], [-5.71, 9.72, 20.9], [-4.2, 9.05, 19.57], [-5.75, 9.68, 18.06], [-11.25, 3.96, 31.18], [-5.74, 11.41, 29.87], [-11.24, 3.96, 28.43], [-5.72, 11.4, 26.09], [-11.22, 3.95, 24.72], [-5.72, 11.4, 23.35], [-11.27, 3.97, 21.0], [-5.71, 11.4, 19.61], [-11.08, 4.12, 18.28], [1.71, 7.78, 31.18], [3.25, 7.04, 29.87], [1.72, 7.79, 28.43], [3.27, 7.03, 26.09], [1.73, 7.78, 24.72], [3.27, 7.03, 23.35], [1.68, 7.72, 21.0], [3.33, 7.04, 19.59], [1.82, 7.79, 18.27], [-1.2, 7.51, 31.18], [0.34, 6.76, 29.87], [-1.19, 7.51, 28.43], [0.36, 6.75, 26.09], [-1.17, 7.5, 24.72], [0.36, 6.75, 23.35], [-1.2, 7.49, 21.02], [0.3, 6.81, 19.57], [-1.38, 7.54, 18.27], [-4.11, 7.24, 31.18], [-2.57, 6.49, 29.87], [-4.1, 7.24, 28.43], [-2.55, 6.48, 26.09], [-4.08, 7.23, 24.72], [-2.55, 6.48, 23.35], [-4.09, 7.25, 21.17], [-2.6, 6.44, 19.73], [-4.17, 7.24, 18.52], [-7.02, 6.96, 31.18], [-5.48, 6.22, 29.87], [-7.01, 6.97, 28.43], [-5.46, 6.21, 26.09], [-6.99, 6.96, 24.72], [-5.46, 6.21, 23.35], [-7.02, 6.99, 21.11], [-5.49, 6.2, 19.82], [-6.96, 7.01, 18.39], [-8.6, 9.42, 31.18], [-7.06, 8.68, 29.87], [-8.59, 9.43, 28.43], [-7.04, 8.67, 26.09], [-8.58, 9.41, 24.72], [-7.04, 8.67, 23.35], [-8.63, 9.44, 20.99], [-7.1, 8.74, 19.62], [-8.66, 9.38, 18.24], [0.38, 5.05, 31.18], [1.93, 4.3, 29.87], [0.4, 5.06, 28.43], [1.95, 4.3, 26.09], [0.41, 5.04, 24.72], [1.95, 4.3, 23.35], [0.32, 5.04, 20.98], [1.87, 4.32, 19.66], [0.4, 5.09, 18.23], [-2.52, 4.78, 31.18], [-0.98, 4.03, 29.87], [-2.51, 4.78, 28.43], [-0.96, 4.02, 26.09], [-2.5, 4.77, 24.72], [-0.96, 4.02, 23.35], [-2.59, 4.7, 20.89], [-1.01, 4.03, 19.55], [-2.48, 4.83, 18.1], [-9.93, 6.69, 31.18], [-8.38, 5.94, 29.87], [-9.92, 6.69, 28.43], [-8.36, 5.93, 26.09], [-9.9, 6.68, 24.72], [-8.36, 5.93, 23.35], [-9.94, 6.71, 21.01], [-8.38, 6.01, 19.71], [-9.95, 6.74, 18.24]], "relaxed_positions_A": [[-5.95, 5.13, 7.22], [-3.98, 7.17, 7.79], [-7.93, 5.12, 9.8], [-5.95, 7.17, 10.32], [-7.96, 5.11, 12.84], [-5.96, 7.16, 13.39], [-5.96, 5.14, 15.54], [-3.97, 7.2, 15.85], [-5.95, 9.22, 7.22], [-7.94, 3.07, 7.79], [-7.93, 9.22, 9.8], [-5.95, 11.27, 10.32], [-7.95, 9.22, 12.84], [-5.97, 11.34, 13.47], [-5.96, 9.23, 15.44], [-7.92, 3.03, 15.83], [-1.99, 5.13, 7.22], [-0.01, 7.17, 7.79], [-3.97, 5.12, 9.8], [-1.99, 7.17, 10.32], [-3.98, 5.13, 12.84], [-1.97, 7.22, 13.46], [-2.0, 5.16, 15.5], [0.05, 7.16, 15.9], [-1.99, 9.22, 7.22], [-3.98, 3.07, 7.79], [-3.97, 9.22, 9.8], [-5.95, 3.08, 10.32], [-3.94, 9.21, 12.83], [-5.94, 3.04, 13.47], [-1.93, 9.19, 15.78], [-3.98, 3.18, 15.92], [-9.92, 5.13, 7.22], [-7.94, 7.17, 7.79], [-0.0, 1.02, 9.8], [-9.92, 7.17, 10.32], [-0.01, 1.02, 12.88], [-9.92, 7.17, 13.52], [-9.93, 5.06, 15.89], [-7.97, 7.15, 15.85], [1.98, 5.13, 7.22], [-7.94, 11.27, 7.79], [-0.0, 5.12, 9.8], [1.98, 7.17, 10.32], [0.01, 5.13, 12.84], [1.97, 7.15, 13.52], [1.95, 5.09, 15.76], [-7.99, 11.22, 15.89], [-1.99, 1.03, 7.22], [-0.01, 3.07, 7.79], [-0.0, 9.22, 9.8], [-1.99, 3.08, 10.32], [0.01, 9.24, 12.89], [-1.99, 3.04, 13.48], [-2.01, 1.09, 15.88], [-0.01, 3.09, 15.86], [-4.04, 3.89, 31.3], [-2.5, 3.14, 29.99], [-4.03, 3.89, 28.55], [-2.48, 3.13, 26.21], [-4.02, 3.88, 24.84], [-2.48, 3.13, 23.47], [-5.46, 4.44, 21.02], [-3.95, 3.73, 19.52], [-5.53, 4.6, 18.25], [-6.95, 3.61, 31.3], [-5.41, 2.87, 29.99], [-6.94, 3.62, 28.55], [-5.39, 2.86, 26.21], [-6.92, 3.61, 24.84], [-5.39, 2.86, 23.47], [-8.39, 4.29, 21.12], [-6.87, 3.52, 19.7], [-8.37, 4.38, 18.39], [0.45, 1.7, 31.3], [1.99, 0.95, 29.99], [0.46, 1.71, 28.55], [2.01, 0.95, 26.21], [0.48, 1.69, 24.84], [2.01, 0.95, 23.47], [-0.98, 2.34, 21.14], [0.53, 1.68, 19.79], [-1.11, 2.27, 18.41], [-2.46, 1.43, 31.3], [-0.91, 0.68, 29.99], [-2.44, 1.43, 28.55], [-0.89, 0.67, 26.21], [-2.43, 1.42, 24.84], [-0.89, 0.67, 23.47], [-3.91, 2.06, 21.15], [-2.36, 1.27, 19.9], [-3.9, 1.79, 18.44], [-1.4, 9.35, 31.3], [0.14, 8.6, 29.99], [-1.39, 9.35, 28.55], [0.16, 8.59, 26.21], [-1.37, 9.34, 24.84], [0.16, 8.59, 23.47], [-2.88, 10.01, 21.1], [-1.34, 9.22, 19.87], [-2.8, 10.01, 18.34], [-4.31, 9.08, 31.3], [-2.76, 8.33, 29.99], [-4.3, 9.08, 28.55], [-2.75, 8.32, 26.21], [-4.28, 9.07, 24.84], [-2.74, 8.32, 23.47], [-5.76, 9.74, 21.02], [-4.24, 9.07, 19.7], [-5.8, 9.71, 18.21], [-9.86, 3.34, 31.3], [-4.35, 10.79, 29.99], [-9.85, 3.34, 28.55], [-4.33, 10.78, 26.21], [-9.83, 3.33, 24.84], [-4.33, 10.78, 23.47], [-11.33, 4.0, 21.1], [-5.76, 11.43, 19.74], [-11.08, 4.18, 18.4], [3.1, 7.17, 31.3], [4.64, 6.42, 29.99], [3.11, 7.17, 28.55], [4.66, 6.41, 26.21], [3.12, 7.16, 24.84], [4.66, 6.41, 23.47], [1.6, 7.73, 21.08], [3.28, 7.05, 19.72], [1.84, 7.82, 18.36], [0.19, 6.89, 31.3], [1.73, 6.15, 29.99], [0.2, 6.9, 28.55], [1.75, 6.14, 26.21], [0.21, 6.88, 24.84], [1.75, 6.14, 23.47], [-1.25, 7.47, 21.1], [0.24, 6.82, 19.62], [-1.47, 7.58, 18.37], [-2.72, 6.62, 31.3], [-1.18, 5.87, 29.99], [-2.71, 6.62, 28.55], [-1.16, 5.86, 26.21], [-2.69, 6.61, 24.84], [-1.16, 5.86, 23.47], [-4.12, 7.29, 21.26], [-2.67, 6.44, 19.82], [-4.23, 7.27, 18.62], [-5.63, 6.35, 31.3], [-4.09, 5.6, 29.99], [-5.62, 6.35, 28.55], [-4.07, 5.59, 26.21], [-5.6, 6.34, 24.84], [-4.07, 5.59, 23.47], [-7.03, 7.04, 21.21], [-5.51, 6.2, 19.94], [-6.98, 7.05, 18.51], [-7.22, 8.8, 31.3], [-5.67, 8.06, 29.99], [-7.2, 8.81, 28.55], [-5.65, 8.05, 26.21], [-7.19, 8.8, 24.84], [-5.65, 8.05, 23.47], [-8.68, 9.47, 21.09], [-7.14, 8.76, 19.74], [-8.7, 9.41, 18.32], [1.77, 4.43, 31.3], [3.32, 3.69, 29.99], [1.79, 4.44, 28.55], [3.34, 3.68, 26.21], [1.8, 4.43, 24.84], [3.34, 3.68, 23.47], [0.3, 5.05, 21.08], [1.85, 4.33, 19.77], [0.4, 5.11, 18.33], [-1.13, 4.16, 31.3], [0.41, 3.41, 29.99], [-1.12, 4.16, 28.55], [0.43, 3.4, 26.21], [-1.11, 4.15, 24.84], [0.43, 3.4, 23.47], [-2.61, 4.71, 21.01], [-1.04, 4.04, 19.68], [-2.48, 4.85, 18.24], [-8.54, 6.07, 31.3], [-6.99, 5.33, 29.99], [-8.53, 6.08, 28.55], [-6.98, 5.32, 26.21], [-8.51, 6.06, 24.84], [-6.98, 5.32, 23.47], [-9.96, 6.72, 21.11], [-8.38, 6.04, 19.82], [-9.95, 6.77, 18.34]], "largest_force_eV_per_A": 0.023}, "notes_on_the_results": {"warnings": ["The joined cell has rearranged, moving an atom of Pt in Pt₂B by 1.8 Å, and another search could end elsewhere."]}, "run_times": ["structure search with the learned potential PET-MAD and D3 (191 atoms): 159 s on 16 vCPUs (Intel Xeon).", "r²SCAN+rVV10 relaxation of a slab in our DFT code, 3 runs (56 to 191 atoms): 93 to 1,057 s each on 16 vCPUs (AMD EPYC, Intel Xeon).", "r²SCAN+rVV10 single point of a slab in our DFT code (191 atoms): 572 s on 60 vCPUs (AMD EPYC).", "r²SCAN+rVV10 single point of a slab in our DFT code, 2 runs (56 to 135 atoms): 106 to 435 s each on 16 vCPUs (AMD EPYC, Intel Xeon)."]}